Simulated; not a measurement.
{"material": "amorphous Be₀.₈Ti₀.₂O₁.₂ on monolayer MoS₂", "family": "amorphous insulators on monolayer channels", "design": {"channel": "MoS2", "host": "Be", "guest": "Ti", "share": 0.2, "nitrogen": 0}, "what": "one periodic stack of amorphous Be₀.₈Ti₀.₂O₁.₂ and monolayer MoS₂, with two interfaces", "formula": "Be56Mo12Ti14H8O88S24", "method": "A stack is periodic, with one perfect trigonal prismatic sheet of 12 formula units between the two faces of a film of the insulator. The film was melted and quenched alone by the learned potential PET-MAD, with every mass set to 25 u, and four hydrogens on each face, which extra anions balance (two H₂O in an oxide). Restraints kept it within 21 Å, the anions apart, and each hydrogen on an anion near its face. That potential, with D3's dispersion, laid the sheet on the film and set the stack's height. Then r²SCAN+rVV10 relaxed its atoms for up to about eight steps at Γ, and r²SCAN at one other k-point lined up the sheet and the film's middle by the potentials at their atoms. The insulator's edges are medians over 6 cells of the glass alone, which PET-MAD quenched and r²SCAN relaxed. They are from PBE0 with 1/ε∞ of exact exchange, in one snapshot of PET-MAD's zero-point and 300 K vibrations. The sheet is cut from the 2H crystal, as r²SCAN+rVV10 relaxes that. Its edges are the free sheet's in HSE06, each moved as spin–orbit coupling moves r²SCAN's. The code is our DFT code, but for the crystal, the spin–orbit shifts and the glass's ε∞, which are VASP's.", "check_against_measurements": {"summary": "This method failed its check, against 20 barriers for holes by photoemission on MoS₂ and WS₂ of one or more layers. A change of insulator was 1.31 eV off (root mean square), where 0.5 was allowed and predicting no change gives 1.28. The values were 1.0 eV off, and the worst, one each of TiO₂ and ZnO, 2.5 eV. Three changes of channel on silica were 0.95 eV off, against 0.57. Six conduction edges by internal photoemission were from 0.4 eV too low to 1.4 eV too high. These figures are from before hydrogen was tethered to the anions in the melt. The channel's gap, which the barrier for electrons subtracts, is unchecked, as are the density, the permittivity and the bonds.", "properties": {}}, "caveats": ["The barriers rest on the dipoles of the film's faces, which the potential and the assumed amount of hydrogen set, and the standard errors leave that out. The potential feels no long-range field, and nothing keeps a film unpolarised. So a stack's barriers are for the film's middle, between faces whose own can differ by 2 eV. An insulator that is grown on a sheet may meet it quite differently, and its screening of the sheet's gap isn't included.", "A stack has a gap if r²SCAN gives it over 0.3 eV at its one k-point. The others are averaged in, and the mean is unsound if they are the majority.", "By our own rule, a cell is partly crystallised if its cations' strongest Bragg peak is over half a perfect crystal's. Glassy ones have 0.15 to 0.4 of it, and some lie between.", "The hybrid's gaps of these glasses can miss those of real films by about 2 eV either way. Silica's is 9.9 eV against a measured 8.9 (Afanas'ev and Stesmans, 2000).", "The quick quench leaves defects in some films, such as molecules of water, or silicon with under four anions."], "this_stack": {"electron_barrier_ev": 1.453, "hole_barrier_ev": 2.585, "r2scan_gap_at_one_k_point_ev": 2.093}, "mean_of_all_stacks": {"electron_barrier_ev": 1.985, "hole_barrier_ev": 2.051, "percent_with_a_gap": 100.0}, "partly_crystallised": false, "strongest_bragg_peak_of_the_cations": 0.181, "closest_pair_across_without_hydrogen": {"atoms": "S–O", "angstrom": 2.87}, "hydrogens_on_no_anion": 0, "oxygens_with_two_or_more_hydrogens": 1, "quench_ps": 15.3, "structure_from_learned_potential": {"lattice_angstrom": [[11.0, 0.0, 0.0], [-5.5, 9.526, 0.0], [0.0, 0.0, 23.313]], "sites_fractional": [["Mo", 0.1541, 0.6303, 0.0647], ["S", 0.8172, 0.2946, 0.9988], ["S", 0.8214, 0.2981, 0.1317], ["Mo", 0.3209, 0.9648, 0.0654], ["S", 0.9876, 0.6311, 0.998], ["S", 0.9875, 0.6313, 0.1314], ["Mo", 0.1536, 0.1309, 0.0643], ["S", 0.8201, 0.7981, 0.9977], ["S", 0.8202, 0.7978, 0.1314], ["Mo", 0.3216, 0.464, 0.0636], ["S", 0.9863, 0.1296, 0.9972], ["S", 0.9874, 0.1319, 0.131], ["Mo", 0.4897, 0.7982, 0.0659], ["S", 0.154, 0.4646, 0.997], ["S", 0.1526, 0.4609, 0.1294], ["Mo", 0.4884, 0.2973, 0.0642], ["S", 0.1531, 0.9642, 0.9988], ["S", 0.1519, 0.9635, 0.1309], ["Mo", 0.6546, 0.6314, 0.0645], ["S", 0.3217, 0.297, 0.9974], ["S", 0.3225, 0.2978, 0.13], ["Mo", 0.8201, 0.9639, 0.0648], ["S", 0.489, 0.6331, 0.9978], ["S", 0.4872, 0.6293, 0.1315], ["Mo", 0.6529, 0.1297, 0.0658], ["S", 0.3242, 0.7983, 0.0001], ["S", 0.3208, 0.7978, 0.1319], ["Mo", 0.8203, 0.4639, 0.0647], ["S", 0.4875, 0.1301, 0.9982], ["S", 0.4871, 0.132, 0.1322], ["Mo", 0.9857, 0.7972, 0.0645], ["S", 0.6547, 0.4645, 0.9979], ["S", 0.654, 0.4645, 0.1312], ["Mo", 0.9861, 0.296, 0.0636], ["S", 0.6537, 0.9645, 0.9988], ["S", 0.6554, 0.9651, 0.1327], ["O", 0.9753, 0.5586, 0.2865], ["Be", 0.8957, 0.6356, 0.3001], ["O", 0.5789, 0.5202, 0.5094], ["O", 0.1571, 0.7664, 0.5247], ["O", 0.329, 0.4771, 0.3411], ["O", 0.3121, 0.3723, 0.445], ["Be", 0.3959, 0.8098, 0.7146], ["O", 0.2477, 0.727, 0.7533], ["O", 0.1837, 0.4101, 0.6446], ["Be", 0.6337, 0.4379, 0.8535], ["Be", 0.0005, 0.8651, 0.7504], ["O", 0.3225, 0.5037, 0.5423], ["Be", 0.3627, 0.7053, 0.8011], ["O", 0.5044, 0.243, 0.6525], ["Be", 0.6314, 0.4204, 0.4957], ["Ti", 0.1623, 0.1467, 0.28], ["Be", 0.8733, 0.9365, 0.8351], ["O", 0.1079, 0.423, 0.4852], ["Be", 0.6416, 0.6563, 0.4755], ["Be", 0.5839, 0.8357, 0.3445], ["Ti", 0.1152, 0.3589, 0.562], ["Ti", 0.3033, 0.2225, 0.4807], ["O", 0.4242, 0.9576, 0.69], ["O", 0.3564, 0.6348, 0.4347], ["O", 0.7929, 0.0772, 0.7542], ["Be", 0.186, 0.7479, 0.8677], ["Be", 0.2499, 0.0658, 0.8031], ["Be", 0.4926, 0.0912, 0.4333], ["O", 0.6142, 0.1409, 0.7612], ["O", 0.5775, 0.7395, 0.5057], ["O", 0.4394, 0.1989, 0.4468], ["Be", 0.7112, 0.126, 0.7161], ["Be", 0.8918, 0.8982, 0.3067], ["Be", 0.3206, 0.6166, 0.3672], ["O", 0.738, 0.6621, 0.6726], ["O", 0.2258, 0.313, 0.245], ["O", 0.7007, 0.4403, 0.4365], ["Be", 0.842, 0.5136, 0.3959], ["O", 0.921, 0.5113, 0.535], ["O", 0.7218, 0.896, 0.8516], ["O", 0.8337, 0.1186, 0.3824], ["O", 0.1467, 0.0035, 0.7546], ["O", 0.8184, 0.2386, 0.4744], ["Ti", 0.9527, 0.4353, 0.4668], ["O", 0.1368, 0.0658, 0.4618], ["Ti", 0.7871, 0.8966, 0.4074], ["O", 0.7046, 0.1274, 0.2839], ["O", 0.0376, 0.6586, 0.8447], ["Be", 0.3339, 0.3117, 0.8655], ["Be", 0.6663, 0.3022, 0.7758], ["Be", 0.0325, 0.7235, 0.4787], ["O", 0.4304, 0.756, 0.3273], ["O", 0.2324, 0.0472, 0.2529], ["O", 0.9714, 0.9084, 0.6821], ["Be", 0.3927, 0.5504, 0.7232], ["O", 0.4398, 0.0533, 0.5804], ["O", 0.7732, 0.4397, 0.6279], ["Be", 0.5837, 0.143, 0.3163], ["O", 0.9447, 0.3094, 0.6014], ["O", 0.7863, 0.5661, 0.3457], ["O", 0.6131, 0.2949, 0.8376], ["Be", 0.4906, 0.2213, 0.5754], ["Be", 0.123, 0.1839, 0.8513], ["O", 0.899, 0.3977, 0.8794], ["Ti", 0.9799, 0.9507, 0.5229], ["O", 0.9765, 0.0982, 0.8288], ["O", 0.4304, 0.9537, 0.4682], ["Be", 0.1606, 0.2787, 0.6761], ["O", 0.225, 0.5887, 0.2379], ["O", 0.7356, 0.0548, 0.5623], ["O", 0.6134, 0.1819, 0.389], ["Be", 0.8113, 0.8336, 0.6566], ["O", 0.109, 0.1976, 0.5552], ["Be", 0.9896, 0.4523, 0.3316], ["O", 0.4906, 0.4333, 0.8652], ["O", 0.4257, 0.7996, 0.5756], ["Ti", 0.8554, 0.5833, 0.6789], ["Be", 0.4987, 0.7595, 0.4518], ["O", 0.1602, 0.561, 0.3431], ["Be", 0.1395, 0.6473, 0.288], ["O", 0.0593, 0.1865, 0.7211], ["O", 0.0779, 0.4479, 0.8037], ["O", 0.4349, 0.0138, 0.3112], ["Be", 0.949, 0.1346, 0.7676], ["O", 0.5321, 0.6365, 0.6051], ["O", 0.9106, 0.8358, 0.8079], ["O", 0.0023, 0.3194, 0.299], ["O", 0.947, 0.7986, 0.4894], ["Be", 0.2819, 0.4955, 0.4702], ["O", 0.6315, 0.32, 0.5415], ["O", 0.6936, 0.8815, 0.6575], ["O", 0.1468, 0.5794, 0.5987], ["O", 0.8828, 0.3868, 0.3854], ["O", 0.9678, 0.0484, 0.272], ["Be", 0.8931, 0.691, 0.8152], ["Be", 0.4516, 0.0413, 0.7453], ["Ti", 0.3508, 0.8947, 0.5353], ["Be", 0.4952, 0.577, 0.5423], ["O", 0.9562, 0.6863, 0.7488], ["O", 0.856, 0.9987, 0.4789], ["Be", 0.1054, 0.0706, 0.7057], ["Be", 0.7788, 0.4169, 0.5649], ["O", 0.9621, 0.9433, 0.3728], ["O", 0.2399, 0.1962, 0.6598], ["Be", 0.7922, 0.1783, 0.6064], ["O", 0.4528, 0.459, 0.6924], ["Be", 0.569, 0.3097, 0.4045], ["Be", 0.3983, 0.8955, 0.8792], ["O", 0.6899, 0.171, 0.6557], ["O", 0.9949, 0.7059, 0.6244], ["O", 0.3875, 0.6693, 0.6847], ["Be", 0.3556, 0.368, 0.3754], ["O", 0.349, 0.5557, 0.7855], ["O", 0.6979, 0.6937, 0.4148], ["O", 0.5933, 0.2889, 0.2859], ["Be", 0.2937, 0.9656, 0.2799], ["O", 0.3222, 0.7374, 0.8616], ["Be", 0.0534, 0.4516, 0.6445], ["Ti", 0.3373, 0.6246, 0.6098], ["Ti", 0.8519, 0.1238, 0.3067], ["Be", 0.4054, 0.3031, 0.6704], ["O", 0.831, 0.8576, 0.581], ["O", 0.3835, 0.0616, 0.7973], ["Be", 0.8994, 0.533, 0.87], ["Be", 0.5199, 0.133, 0.8342], ["O", 0.9192, 0.7808, 0.2764], ["O", 0.5132, 0.3968, 0.3676], ["O", 0.7823, 0.5634, 0.8522], ["O", 0.723, 0.406, 0.728], ["Be", 0.3747, 0.8536, 0.3134], ["O", 0.9864, 0.6081, 0.4334], ["Be", 0.1016, 0.0651, 0.3963], ["O", 0.738, 0.8844, 0.3225], ["Be", 0.2171, 0.4498, 0.8183], ["Be", 0.6606, 0.5432, 0.3825], ["Ti", 0.662, 0.8602, 0.584], ["Be", 0.5787, 0.5823, 0.6573], ["O", 0.0012, 0.5035, 0.6962], ["Be", 0.777, 0.2216, 0.4052], ["Ti", 0.1959, 0.4387, 0.2871], ["Be", 0.8028, 0.1016, 0.501], ["O", 0.6039, 0.8732, 0.4099], ["O", 0.2593, 0.8987, 0.8937], ["O", 0.1136, 0.9784, 0.5833], ["Ti", 0.6463, 0.9718, 0.8109], ["O", 0.4995, 0.8372, 0.7718], ["Be", 0.6707, 0.3183, 0.6688], ["Be", 0.4955, 0.0775, 0.6442], ["Be", 0.0558, 0.6453, 0.5729], ["O", 0.5457, 0.0202, 0.8663], ["O", 0.2129, 0.1878, 0.3573], ["O", 0.3537, 0.229, 0.5567], ["O", 0.2139, 0.3451, 0.8606], ["Be", 0.2089, 0.1442, 0.5925], ["O", 0.2451, 0.1483, 0.8564], ["O", 0.2282, 0.8067, 0.2867], ["Ti", 0.0721, 0.6001, 0.7622], ["Be", 0.0335, 0.8625, 0.6288], ["H", 0.5553, 0.3378, 0.3105], ["H", 0.9959, 0.8253, 0.2497], ["H", 0.6899, 0.3589, 0.2787], ["H", 0.3212, 0.6643, 0.237], ["H", 0.4937, 0.5224, 0.8638], ["H", 0.0046, 0.4093, 0.8358], ["H", 0.8106, 0.3138, 0.8851], ["H", 0.2405, 0.9753, 0.8951]]}, "structure_after_r2scan": {"lattice_angstrom": [[11.0, 0.0, 0.0], [-5.5, 9.526, 0.0], [0.0, 0.0, 23.313]], "sites_fractional": [["Mo", 0.0751, 0.5614, 0.0642], ["S", 0.7415, 0.2282, 0.9973], ["S", 0.7429, 0.2291, 0.1313], ["Mo", 0.2421, 0.8968, 0.0636], ["S", 0.9089, 0.5625, 0.9971], ["S", 0.9088, 0.5625, 0.1313], ["Mo", 0.0745, 0.062, 0.0636], ["S", 0.7417, 0.7288, 0.9966], ["S", 0.7418, 0.7289, 0.131], ["Mo", 0.2419, 0.3954, 0.0639], ["S", 0.9079, 0.0619, 0.9964], ["S", 0.9082, 0.0621, 0.1307], ["Mo", 0.4087, 0.7288, 0.0638], ["S", 0.0761, 0.3956, 0.9968], ["S", 0.0748, 0.3944, 0.1311], ["Mo", 0.4097, 0.2292, 0.0644], ["S", 0.0739, 0.8954, 0.9971], ["S", 0.0747, 0.8956, 0.1308], ["Mo", 0.5757, 0.5623, 0.0637], ["S", 0.2428, 0.2292, 0.9968], ["S", 0.2414, 0.2276, 0.13], ["Mo", 0.7415, 0.8952, 0.0638], ["S", 0.4087, 0.5622, 0.9967], ["S", 0.4091, 0.562, 0.1307], ["Mo", 0.5758, 0.062, 0.0645], ["S", 0.2408, 0.7278, 0.9974], ["S", 0.2418, 0.731, 0.1299], ["Mo", 0.7424, 0.3955, 0.0642], ["S", 0.4113, 0.0645, 0.998], ["S", 0.4091, 0.0621, 0.1315], ["Mo", 0.908, 0.7288, 0.0639], ["S", 0.5765, 0.3953, 0.9973], ["S", 0.576, 0.3962, 0.1313], ["Mo", 0.9091, 0.229, 0.0636], ["S", 0.5751, 0.8955, 0.9969], ["S", 0.5751, 0.8947, 0.1313], ["O", 0.9924, 0.572, 0.2862], ["Be", 0.9151, 0.6509, 0.3001], ["O", 0.5985, 0.5353, 0.5079], ["O", 0.1709, 0.7815, 0.5251], ["O", 0.3497, 0.492, 0.3412], ["O", 0.3247, 0.3865, 0.4449], ["Be", 0.4021, 0.8179, 0.7093], ["O", 0.258, 0.7345, 0.7485], ["O", 0.1996, 0.4243, 0.645], ["Be", 0.6474, 0.4561, 0.8545], ["Be", 0.0255, 0.878, 0.7524], ["O", 0.3416, 0.5213, 0.542], ["Be", 0.3745, 0.7288, 0.7981], ["O", 0.5168, 0.2529, 0.6536], ["Be", 0.6504, 0.4333, 0.4962], ["Ti", 0.1827, 0.1582, 0.2803], ["Be", 0.8968, 0.9487, 0.8367], ["O", 0.1232, 0.4426, 0.4857], ["Be", 0.6632, 0.6732, 0.4743], ["Be", 0.6028, 0.8533, 0.3444], ["Ti", 0.1336, 0.3756, 0.5609], ["Ti", 0.3213, 0.2392, 0.4805], ["O", 0.4264, 0.9669, 0.6897], ["O", 0.3744, 0.6512, 0.434], ["O", 0.8131, 0.1042, 0.7609], ["Be", 0.196, 0.7573, 0.8735], ["Be", 0.2759, 0.0715, 0.8031], ["Be", 0.5106, 0.1091, 0.433], ["O", 0.6226, 0.1569, 0.7624], ["O", 0.5975, 0.7552, 0.5052], ["O", 0.4611, 0.2193, 0.4477], ["Be", 0.7348, 0.1536, 0.7209], ["Be", 0.9117, 0.9143, 0.307], ["Be", 0.3409, 0.6319, 0.3657], ["O", 0.7544, 0.6804, 0.6746], ["O", 0.2495, 0.3259, 0.2467], ["O", 0.7289, 0.4473, 0.4403], ["Be", 0.8588, 0.5289, 0.3963], ["O", 0.937, 0.5313, 0.5359], ["O", 0.7393, 0.8996, 0.8489], ["O", 0.8524, 0.1317, 0.3833], ["O", 0.1756, 0.0162, 0.753], ["O", 0.8342, 0.2519, 0.4746], ["Ti", 0.9634, 0.4501, 0.4674], ["O", 0.1556, 0.079, 0.4626], ["Ti", 0.807, 0.9213, 0.4072], ["O", 0.7217, 0.1406, 0.2851], ["O", 0.0486, 0.6651, 0.8476], ["Be", 0.359, 0.3352, 0.8611], ["Be", 0.6702, 0.3189, 0.7742], ["Be", 0.0433, 0.7347, 0.4802], ["O", 0.451, 0.7703, 0.3259], ["O", 0.2442, 0.0531, 0.2503], ["O", 0.9897, 0.9246, 0.6844], ["Be", 0.4115, 0.569, 0.7228], ["O", 0.4396, 0.0639, 0.581], ["O", 0.7849, 0.4579, 0.6281], ["Be", 0.5989, 0.1542, 0.3169], ["O", 0.9654, 0.3306, 0.599], ["O", 0.8048, 0.5828, 0.3461], ["O", 0.6104, 0.3097, 0.8344], ["Be", 0.5049, 0.2355, 0.5744], ["Be", 0.1496, 0.2007, 0.848], ["O", 0.9078, 0.3991, 0.8792], ["Ti", 0.9974, 0.9665, 0.5231], ["O", 0.9983, 0.1108, 0.8308], ["O", 0.4462, 0.9721, 0.4683], ["Be", 0.176, 0.2933, 0.6772], ["O", 0.2324, 0.5871, 0.2338], ["O", 0.7551, 0.0736, 0.5649], ["O", 0.6315, 0.1966, 0.3885], ["Be", 0.8294, 0.8506, 0.6591], ["O", 0.1246, 0.2126, 0.5542], ["Be", 0.0099, 0.468, 0.3315], ["O", 0.5107, 0.4608, 0.8673], ["O", 0.4416, 0.8155, 0.5751], ["Ti", 0.8684, 0.5982, 0.6801], ["Be", 0.5181, 0.7743, 0.4512], ["O", 0.1815, 0.5768, 0.3405], ["Be", 0.157, 0.6573, 0.2835], ["O", 0.0786, 0.2002, 0.7236], ["O", 0.0947, 0.4607, 0.8042], ["O", 0.4493, 0.0249, 0.3111], ["Be", 0.9691, 0.1527, 0.7708], ["O", 0.5526, 0.6536, 0.6044], ["O", 0.9439, 0.8526, 0.8124], ["O", 0.0208, 0.3322, 0.3001], ["O", 0.9588, 0.8115, 0.4903], ["Be", 0.2977, 0.512, 0.4692], ["O", 0.6475, 0.3324, 0.543], ["O", 0.7116, 0.8985, 0.6597], ["O", 0.166, 0.5984, 0.5994], ["O", 0.9034, 0.4012, 0.3852], ["O", 0.988, 0.0641, 0.2727], ["Be", 0.9199, 0.704, 0.8206], ["Be", 0.471, 0.0163, 0.7524], ["Ti", 0.3632, 0.9077, 0.5344], ["Be", 0.5174, 0.5959, 0.5412], ["O", 0.975, 0.7003, 0.7497], ["O", 0.8729, 0.0158, 0.4804], ["Be", 0.1258, 0.0847, 0.7071], ["Be", 0.7952, 0.4339, 0.5657], ["O", 0.9802, 0.9595, 0.3737], ["O", 0.2554, 0.2113, 0.6596], ["Be", 0.8155, 0.1984, 0.6094], ["O", 0.4692, 0.4749, 0.6919], ["Be", 0.5944, 0.3305, 0.4055], ["Be", 0.3991, 0.934, 0.8622], ["O", 0.7325, 0.2054, 0.6613], ["O", 0.0108, 0.7221, 0.6256], ["O", 0.4109, 0.6874, 0.6833], ["Be", 0.3778, 0.3865, 0.3764], ["O", 0.3686, 0.5806, 0.7848], ["O", 0.7134, 0.7118, 0.413], ["O", 0.6096, 0.3008, 0.2853], ["Be", 0.3112, 0.9756, 0.2764], ["O", 0.336, 0.7669, 0.8565], ["Be", 0.0721, 0.4679, 0.6439], ["Ti", 0.3556, 0.641, 0.6082], ["Ti", 0.8708, 0.138, 0.3068], ["Be", 0.421, 0.3187, 0.6704], ["O", 0.8507, 0.875, 0.5834], ["O", 0.3937, 0.0336, 0.8068], ["Be", 0.91, 0.5367, 0.8735], ["Be", 0.5484, 0.1495, 0.8319], ["O", 0.9382, 0.7966, 0.277], ["O", 0.5375, 0.4195, 0.3703], ["O", 0.7984, 0.5746, 0.8543], ["O", 0.7377, 0.4239, 0.728], ["Be", 0.3931, 0.8647, 0.3097], ["O", 0.0038, 0.6241, 0.4332], ["Be", 0.1222, 0.0781, 0.3968], ["O", 0.7577, 0.9029, 0.3225], ["Be", 0.2384, 0.4703, 0.8178], ["Be", 0.6775, 0.5715, 0.3771], ["Ti", 0.6835, 0.8785, 0.586], ["Be", 0.5963, 0.5991, 0.6574], ["O", 0.0142, 0.5131, 0.6959], ["Be", 0.7956, 0.2365, 0.4051], ["Ti", 0.2143, 0.4491, 0.2873], ["Be", 0.8196, 0.1182, 0.5032], ["O", 0.6212, 0.8917, 0.4097], ["O", 0.2598, 0.9092, 0.8977], ["O", 0.1294, 0.9942, 0.5838], ["Ti", 0.6674, 0.9879, 0.8149], ["O", 0.5094, 0.8747, 0.7697], ["Be", 0.6901, 0.33, 0.669], ["Be", 0.4647, 0.0838, 0.6468], ["Be", 0.0714, 0.662, 0.5743], ["O", 0.5746, 0.042, 0.8682], ["O", 0.234, 0.1992, 0.3578], ["O", 0.3701, 0.2479, 0.5568], ["O", 0.2347, 0.3621, 0.8581], ["Be", 0.2241, 0.1609, 0.5921], ["O", 0.2778, 0.1736, 0.849], ["O", 0.2506, 0.8164, 0.2792], ["Ti", 0.084, 0.6086, 0.7618], ["Be", 0.047, 0.878, 0.6293], ["H", 0.5771, 0.3544, 0.3091], ["H", 0.0125, 0.8409, 0.249], ["H", 0.7059, 0.3671, 0.2753], ["H", 0.3266, 0.6642, 0.2277], ["H", 0.5157, 0.5503, 0.8717], ["H", 0.0219, 0.4174, 0.8359], ["H", 0.8292, 0.315, 0.894], ["H", 0.2248, 0.9734, 0.8999]]}, "definitions": "The barrier for holes is the channel's valence edge less the insulator's, and that for electrons is the insulator's conduction edge less the channel's. By our own rule, the glass's valence edge passes over one filled level for every 20 anions, which in oxides usually puts it 0.2 to 0.7 eV under the highest, and with nitrogen can put it further. Its conduction edge passes over up to as many empty levels that are spread over fewer than ten atoms.", "run_times": ["r²SCAN and HSE06 on the channel in our DFT code, 2 runs (3 to 12 atoms): 8 to 30 s each on 16 vCPUs (AMD EPYC, Intel Xeon).", "melt, quench and vibrations of the glass with PET-MAD, 6 runs (132 atoms): 2,782 to 10,249 s each on 4 vCPUs (AMD EPYC).", "r²SCAN relaxation of the glass in our DFT code, 6 runs (132 atoms): 163 to 365 s each on 16 vCPUs (AMD EPYC, Intel Xeon).", "levels of the glass in our DFT code, once with HSE06 and twice with dielectric-dependent PBE0, 6 runs (132 atoms): 193 to 381 s each on 16 vCPUs (AMD EPYC).", "melt and quench of the film with PET-MAD, 16 runs (166 atoms): 1,348 to 3,224 s each on 4 vCPUs (AMD EPYC, Intel Xeon).", "relaxation of the sheet on the film with PET-MAD and D3, 16 runs (202 atoms): 436 to 1,002 s each on 4 vCPUs (AMD EPYC, Intel Xeon).", "r²SCAN+rVV10 relaxation of the stack in our DFT code, 16 runs (202 atoms): 57 to 118 s each on 16 vCPUs (AMD EPYC, Intel Xeon)."]}